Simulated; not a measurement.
{"formula": "Cs2K4Mg2O5", "space_group": "C2/m", "property": "relaxed structure and formation energy", "method": {"name": "r²SCAN", "program": "dft", "known_error": "On oxides and halides in our tests, it missed measured formation enthalpies by 0.07 eV per atom and volumes by 1% on average. Its competing phases and elements may have used any of our builds. Put on one zero, their energies agreed within 0.13 meV per atom in nine of ten, but about one magnetic run in fifty ended in another state."}, "notes": ["A learned potential took the relaxation's first steps, and DFT finished it. No distortion of lower symmetry was looked for, except any that an order of spins or orbitals brings, so the crystal may be unstable against one.", "The hull is built from a list of measured and predicted phases of these elements, in the same method. Most of those were relaxed by a learned potential and then loosely by DFT, which in a few left the potential's cell as it was.", "A label such as K1 counts that element's sites, in the structure's order.", "The formation energy is relative to bcc Cs, bcc K, hcp Mg and O₂ molecules.", "Our list of phases has no other structure of this formula, so none was compared.", "The gap in r²SCAN is typically 20 to 30% too narrow, by our tests."], "values": {"formation_energy_eV_per_atom": -1.657, "energy_above_hull_meV_per_atom": 63, "cohesive_energy_eV_per_atom": 3.38, "band_gap_eV": 2.53, "gap_is_direct": false, "least_direct_gap_eV": 2.56, "density_g_per_cm3": 3.25, "volume_Å3_per_atom": 21.62, "magnetic_order": "none", "dimensions_of_bonding": 3, "is_polar": false, "nearest_neighbours_Å": {"Mg–O": 1.89, "K–O": 2.62, "Cs–O": 3.09}, "neighbours": {"Cs": "5 O (1 at 3.09, 2 at 3.12 and 2 at 3.34 Å)", "K1": "5 O (2 at 2.74, 1 at 2.76 and 2 at 3.03 Å)", "K2": "4 O (2 at 2.62 and 2 at 2.76 Å) [KO₄, with angles of 99, 106, 110 and 136°]", "Mg": "3 O (2 at 1.89 and 1 at 1.90 Å) [MgO₃ trigonal plane]", "O1": "2 Mg at 1.90 Å (180° apart), 2 K at 2.76 Å and 2 Cs at 3.09 Å", "O2": "1 Mg at 1.89 Å, 4 K at 2.62 to 3.03 Å and 2 Cs at 3.12 and 3.34 Å"}, "shortest_distances_of_other_pairs_Å": {"K–Mg": 3.35, "Cs–Mg": 3.43, "K–K": 3.47, "Cs–Cs": 3.54, "Cs–K": 3.62, "Mg–Mg": 3.8}, "lowest_mixture_of_other_formulas": [{"formula": "K6MgO4", "space_group": "P6_3mc", "share_of_atoms": 0.564, "formation_energy_eV_per_atom": -1.512, "structure_is_from": "the Materials Project"}, {"formula": "Cs2O", "space_group": "R-3m", "share_of_atoms": 0.231, "formation_energy_eV_per_atom": -1.115, "structure_is_from": "the Materials Project"}, {"formula": "MgO", "space_group": "Fm-3m", "share_of_atoms": 0.205, "formation_energy_eV_per_atom": -2.973, "structure_is_from": "the Materials Project"}], "energy_above_that_mixture_meV_per_atom": 63}, "structure": {"cell": {"a": 6.942, "b": 11.689, "c": 6.93, "beta": 91.21}, "sites": [["Cs", "4i", 0.3262, 0, 0.3099], ["K", "4g", 0, 0.2362, 0], ["K", "4h", 0, 0.2295, 0.5], ["Mg", "4i", 0.1983, 0, 0.8155], ["O", "2a", 0, 0, 0], ["O", "8j", 0.205, 0.3585, 0.2729]], "relaxed_in": "r²SCAN", "before_relaxation": {"source": "a calculated one from the Open Quantum Materials Database", "space_group": "C2/m", "cell": {"a": 6.972, "b": 11.53, "c": 6.921, "beta": 90.86}, "sites": [["Cs", "4i", 0.3297, 0, 0.3075], ["K", "4g", 0, 0.2382, 0], ["K", "4h", 0, 0.2257, 0.5], ["Mg", "4i", 0.198, 0, 0.8144], ["O", "2a", 0, 0, 0], ["O", "8j", 0.2034, 0.3568, 0.2735]]}}, "notes_on_the_results": {"notes": ["Through its 3 O, Mg shares a corner with 1 Mg (Mg–O–Mg 180°). That count leaves out Cs and K.", "No moments survive from a start with parallel spins.", "The band gap is indirect, from a point near k = (0.2, 0.01, 0.24) to Γ. At their nearest, the two edges' k-points lie 0.29 Å⁻¹ apart. The least direct gap lies at Γ. Here k is in the reciprocal axes of the conventional cell."]}, "run_times": {"relaxation_and_ground_state": ["The learned potential PET-MAD, first guess at the structure, which DFT may not use (13 atoms): 12 s on 4 vCPUs (Intel Xeon).", "r²SCAN single point, 2 runs (13 atoms): 23 s (32 k-points, spin-polarised) and 24 s (128 k-points) on 4 vCPUs (Intel Xeon).", "r²SCAN relaxation (13 atoms, 32 k-points, 5 steps): 13 s on 4 vCPUs (Intel Xeon).", "r²SCAN single point with band energies (13 atoms, 32 k-points, bands at 77 k-points): 9 s on 16 vCPUs (Intel Xeon).", "r²SCAN single point with band energies, 2 runs (13 atoms, 32 k-points): 11 s (bands at 22 k-points) and 11 s (bands at 17 k-points) on 4 vCPUs (Intel Xeon).", "Together these used 8.7 vCPU-minutes."]}}